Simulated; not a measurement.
{"formula": "Mn2CoPt9", "space_group": "P4/mmm", "property": "plasma frequency and Fermi velocity", "method": {"name": "r²SCAN", "program": "The DFT code and BoltzTraP2 26.3.1", "known_error": "In our tests on 28 metals, its plasma frequencies missed the measured ones by 13% in the median and were mostly too high, most of all in the magnets Fe and FeSn, at 1.7 and 2.6 times the measured."}, "notes": ["The sums over the Fermi surface are at 300 K, without spin–orbit coupling. The plasma frequency is Drude's, unscreened. All electrons are taken to have one mean free path λ, which isn't calculated. Correlations that make electrons heavier are left out.", "These are the figures of the magnetic order that is given, and can change much with that order.", "The remaining notes are on the crystal's structure and ground state.", "r²SCAN puts the magnetic metals Cr, Fe and Co too low in energy beside many of their compounds, so one that has been made can seem unstable, most of all where that element is among its competing phases.", "r²SCAN can give a metal moments that are too large, or that the real one lacks, and can choose the wrong order."], "caution": "Some of these results are doubtful; see the notes after them.", "structure": {"cell": {"a": 3.891, "c": 11.734}, "sites": [["Mn", "2g", 0, 0, 0.3334], ["Co", "1a", 0, 0, 0], ["Pt", "1c", 0.5, 0.5, 0], ["Pt", "2e", 0, 0.5, 0.5], ["Pt", "2h", 0.5, 0.5, 0.332], ["Pt", "4i", 0, 0.5, 0.1638]], "relaxed_in": "r²SCAN", "starting_structure": "a calculated one from the Alexandria database"}, "values": {"plasma_frequency_eV": 5.43, "rms_fermi_velocity_1e5_m_per_s": 4.73, "resistivity_times_mean_free_path_1e-16_ohm_m2": 8.98, "lowest_plasma_frequency_eV": 4.93, "highest_plasma_frequency_eV": 5.66, "resistivity_times_mean_free_path_along_best_axis_1e-16_ohm_m2": 8.37, "resistivity_times_mean_free_path_along_worst_axis_1e-16_ohm_m2": 10.5, "spin_polarisation_of_current_percent": 19}, "ground_state": {"method": "r²SCAN", "program": "dft", "energy_above_hull_meV_per_atom": 4, "magnetic_order": "ferromagnetic", "kind_of_order_is_decided_in_this_method": false}, "notes_on_the_results": {"notes": ["The plasma frequency is 5.66 eV in the ab plane and 4.93 along c, with a root mean square of 5.43.", "The resistivity times λ is 8.37 × 10⁻¹⁶ Ω m² in the ab plane and 10.5 along c, with a harmonic mean of 8.98.", "The mean plasma frequency is 4.18 eV for the majority spin and 3.46 eV for the minority spin, which add in squares. In these sums the two spins have 0.44 and 0.31 states per eV and atom, with root-mean-square velocities of 4.76 and 4.68 × 10⁵ m/s. With one relaxation time, the current's spin polarisation is 19%, in favour of the majority spin.", "A check of the slopes at some points suggests that the interpolation makes the plasma frequency about 5% too low.", "The remaining notes are on the crystal's structure and ground state.", "The magnetic order is undecided, since the lowest states are too close to rank with confidence."]}, "run_times": {"this_property": ["r²SCAN single point with band energies, 76 runs (12 atoms, 588 k-points, spin-polarised): from 25 s (bands at 56 k-points) to 88 s (bands at 325 k-points) on 16 vCPUs, summing to 52 min.", "BoltzTraP2, band interpolation and Boltzmann transport, 5 runs (12 atoms): from 11 s (21 bands, 56 irreducible k-points) to 37 s (19 bands, 1,836 irreducible k-points) on 4 vCPUs (AMD EPYC), summing to 1.7 min.", "BoltzTraP2, band interpolation and Boltzmann transport, 2 runs (12 atoms, 21 bands): 2.5 min (5,100 irreducible k-points) and 23 min (13,685 irreducible k-points) on 32 vCPUs.", "Together these used 28 vCPU-hours."]}}